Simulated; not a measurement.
{"formula": "SrAgAuIn", "space_group": "R3m", "property": "electric field gradients and quadrupole couplings", "method": {"name": "r²SCAN", "program": "dft", "known_error": "These runs use's own PAW data, which differ from the ground state's."}, "notes": ["The gradients are for atoms at rest. Vzz is the tensor's principal value of largest size. A coupling is the size of eQVzz/h, for the isotope's tabulated quadrupole moment Q (Stone, IAEA, INDC(NDS)-0833, 2021).", "Spin–orbit coupling is left out, which can move the gradients at and beside Au and In. In our tests it moved some heavy elements' by next to nothing, and Bi's in Bi₂Se₃ by over half."], "caution": "Some of these results are doubtful; see the notes after them.", "structure": {"cell": {"a": 4.78, "c": 15.636}, "sites": [["Sr", "3a", 0, 0, 0], ["Ag", "3a", 0, 0, 0.2046], ["Au", "3a", 0, 0, 0.794], ["In", "3a", 0, 0, 0.4936]], "relaxed_in": "r²SCAN", "starting_structure": "a calculated one from the Alexandria database"}, "values": {"sites": {"Sr": {"Vzz_1e21_V_per_m2": -3.37, "asymmetry": 0.0, "isotope": "87Sr", "quadrupole_coupling_size_MHz": 24.8, "highest_NQR_line_MHz": 4.14}, "Ag": {"Vzz_1e21_V_per_m2": 10.8, "asymmetry": 0.0}, "Au": {"Vzz_1e21_V_per_m2": 25.1, "asymmetry": 0.0, "Vzz_axis": "along c", "isotope": "197Au", "quadrupole_coupling_size_MHz": 332, "highest_NQR_line_MHz": 166}, "In": {"Vzz_1e21_V_per_m2": 13.6, "asymmetry": 0.0, "isotope": "115In", "quadrupole_coupling_size_MHz": 254, "highest_NQR_line_MHz": 42.3}}}, "ground_state": {"method": "r²SCAN", "program": "dft", "energy_above_hull_meV_per_atom": 79, "magnetic_order": "none"}, "notes_on_the_results": {"notes": ["By Löwdin's projections in the DFT code, Au's d orbitals hold 9.68 electrons, and dxy + dx²−y² − (dxz + dyz)/2 − dz² is −0.04, with z along the axis of Vzz. These counts move charge from anions to cations, so they compare only between sites with like neighbours, and to about 0.03 electron. A positive imbalance makes Vzz more positive, but uneven p orbitals, which aren't counted, often outweigh it.", "The gradient at Au is less sure than the known error says. Those of linear gold(I) were 11 to 38% too small, and those of square-planar gold(III) up to 1.9 mm/s off, most of all where the measured one is near zero.", "At Sr, Ag and In, a coarser mesh of k-points may change the gradient by up to a quarter, or by 0.04 × 10²¹ V/m² where it is small."]}, "run_times": {"this_property": ["r²SCAN single point with electric field gradients (4 atoms, 12,096 k-points): 7.0 min on 4 vCPUs (Intel Xeon).", "r²SCAN single point with electric field gradients on a coarser k-mesh as a check (4 atoms, 17×17×17 k-mesh): 83 s on 4 vCPUs (Intel Xeon).", "r²SCAN single point (4 atoms, 1,960 k-points): 40 s on 4 vCPUs (AMD EPYC).", "Together these used 36 vCPU-minutes."]}}